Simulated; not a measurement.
{"formula": "HgGeSe", "space_group": "P3m1", "property": "electronic permittivity and Born charges", "method": {"name": "HSE06 perturbation theory, with the ions held, on the structure from r²SCAN+rVV10", "program": "dft", "known_error": "In our tests of HSE06 on 19 crystals without moments, the electronic permittivity was typically 2% from the measured one, and at worst 35% too low."}, "notes": ["The indices and the reflectance, at normal incidence, hold well below the gap and above the vibrations, and the polarisability is by Clausius and Mossotti's relation. A single permittivity is a mean over directions, and the single index and the reflectance follow from the mean electronic permittivity. The principal indices are listed lowest first, and the birefringence is their spread.", "Tensors have x along a and y in the plane of a and b, and a Born tensor is that of the atom at its site's listed position, with a row for each direction of the field.", "The structure's stability wasn't tested in HSE06.", "The remaining notes are on the crystal's structure and ground state.", "With spin–orbit coupling a gap in r²SCAN+rVV10 is usually too narrow, so it needn't be nearer the real one than the gap without."], "caution": "Some of these results are doubtful; see the notes after them.", "structure": {"cell": {"a": 3.623, "c": 7.21}, "sites": [["Hg", "1a", 0, 0, 0], ["Ge", "1b", "1/3", "2/3", 0.3781], ["Se", "1c", "2/3", "1/3", 0.5767]], "relaxed_in": "r²SCAN+rVV10", "starting_structure": "a calculated one from the Alexandria database"}, "values": {"electronic_permittivity": 10.9, "refractive_index": 3.31, "principal_refractive_indices": [3.197, 3.361, 3.361], "birefringence": 0.164, "reflectance_below_the_gap": 0.287, "electronic_polarisability_Å3_per_formula_unit": 15.0, "electronic_permittivity_tensor": [[11.3, 0, 0], [0, 11.3, 0], [0, 0, 10.2]], "born_charges_e": [{"site": "Hg", "mean": 0.15, "tensor": [[0.16, 0, 0], [0, 0.16, 0], [0, 0, 0.13]]}, {"site": "Ge", "mean": 1.94, "tensor": [[2.32, 0, 0], [0, 2.32, 0], [0, 0, 1.18]]}, {"site": "Se", "mean": -2.09, "tensor": [[-2.48, 0, 0], [0, -2.48, 0], [0, 0, -1.31]]}]}, "ground_state": {"method": "r²SCAN+rVV10", "program": "dft", "energy_above_hull_meV_per_atom": 97, "magnetic_order": "none"}, "notes_on_the_results": {"notes": ["Where the gap without exact exchange is narrow or closed, as it is here, HSE06's electronic permittivity can be far off.", "Spin–orbit coupling more than halves the gap in r²SCAN+rVV10, so these values, which leave it out, may be far off.", "The remaining notes are on the crystal's structure and ground state.", "Another structure of this formula, one from Alexandria in space group P2_1/m, lies 25 meV per atom below the crystal.", "In r²SCAN+rVV10, a gap as narrow as this crystal's is often half the real one, or less."]}, "run_times": {"this_property": ["HSE06 single point (3 atoms, 108 k-points): 10 s on 16 vCPUs (AMD EPYC).", "HSE06 DFPT permittivity and Born charges with their ground state (3 atoms, 108 k-points, 2,048-point k-mesh for the field's response in a reduced basis, 4,000-point k-mesh for the sum of the electric susceptibility, 32-point k-mesh for the exact exchange in that response): 19 min on 32 vCPUs (AMD EPYC).", "Together these used 10 vCPU-hours."]}}